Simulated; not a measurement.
{"formula": "Bi2Te2Se", "space_group": "R-3m", "property": "point defect", "of": {"defect": "Te on Se's site"}, "method": {"name": "HSE06 supercell at one k-point, with the atoms held where r²SCAN+rVV10 left them after a search in PBEsol, and corrected for its size", "program": "VASP 6.6.1, with our DFT code for the band gap and the permittivities, and pydefect 0.10.1 for the correction", "known_error": "This sort of defect wasn't checked systematically, but donors' levels deeper than 0.1 eV were 0.3 eV from measured ones on average, and anion vacancies' 0.5 eV."}, "notes": ["Charges from +2 to −2 were calculated, in a supercell of 50 atoms whose images lie 11.4 Å apart. There, at one mean-value k-point, away from Γ, VASP relaxed 13 defect structures with PBEsol, and then, with r²SCAN+rVV10, the best at each charge that the defect held. A relaxation stops, often at its first step in the second functional, once it is predicted to gain under 4 meV more in the first or 8 meV in the second, and that gain is counted. One that runs out of steps may have up to 50 meV left. The size correction (after Kumagai and Oba) uses a static permittivity of 18 to 83 by axis.", "An electron that might trap itself beside it wasn't sought. Only the nearest neighbours are listed, so longer bonds may be left out.", "The remaining notes are on the crystal's structure and ground state.", "The ground state's two gaps alone don't show whether spin–orbit coupling has inverted the bands.", "Without spin–orbit coupling, the gap in r²SCAN+rVV10 of a compound of Pb, Bi or Po can be far wider than the real one, as it is in PbTe and Bi₂Te₃.", "With spin–orbit coupling a gap in r²SCAN+rVV10 is usually too narrow, unless the bands are inverted, so it needn't be nearer the real one than the gap without."], "values": {"host_band_gap_eV": 0.71, "stable_charges": [0], "transition_levels": []}, "structure": {"cell": {"a": 4.303, "c": 30.935}, "sites": [["Bi", "6c", 0, 0, 0.3931], ["Te", "6c", 0, 0, 0.2168], ["Se", "3a", 0, 0, 0]], "relaxed_in": "r²SCAN+rVV10", "starting_structure": "a calculated one from the Materials Project"}, "ground_state": {"method": "r²SCAN+rVV10", "program": "our DFT code", "energy_above_hull_meV_per_atom": 0, "magnetic_order": "none"}, "notes_on_the_results": {"notes": ["VASP then ran HSE06 on one of the defect's structures and on the perfect cell, with the atoms held. Those are the states that were stable in r²SCAN or might become so, and the hybrid hasn't tested any other charge. The valence-band top is the perfect cell's highest level, moved by r²SCAN's step from its k-point to the true top, and the gap of 0.7 eV is HSE06's by our DFT code. These values leave out spin–orbit coupling, which narrows the ground state's gap by 0.31 eV.", "The defect is neutral at every Fermi level, with no level found in the gap. No positive state was found to be stable in the gap. No negative state was found to be stable in the gap.", "Counting from the valence-band top, the study from r²SCAN+rVV10's energies, in the same gap, has no level in the gap.", "At a charge of 0, it has 6 Bi at 3.19 Å, where Se had 6 Bi at 3.10 Å."]}, "run_times": {"this_property": ["Our DFT code, r²SCAN single point, 2 runs (5 atoms): 3 s (64 k-points) and 4 s (338 k-points) on 4 vCPUs (AMD EPYC).", "Our DFT code, r²SCAN single point with band energies, 3 runs (5 atoms): from 6 s (147 k-points, bands at 3 k-points) to 7 s (147 k-points, bands at 88 k-points) on 4 vCPUs (AMD EPYC), summing to 19 s.", "Our DFT code, HSE06 single point with band energies (5 atoms, 100 k-points, bands at 4 k-points): 6.5 min on 16 vCPUs (AMD EPYC).", "Our DFT code, r²SCAN DFPT Γ-point phonons, permittivity and Born charges with their ground state (5 atoms, 338 k-points, further k-points of its own for the field's response): 79 s on 16 vCPUs (AMD EPYC).", "pydefect, finite-size charge corrections, 12 runs: 2 to 4 s each on 4 vCPUs (AMD EPYC), summing to 31 s.", "Its runs, timed or not, include those on the perfect crystal, and the semilocal search for the defect's structures."]}}